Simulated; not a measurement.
{"property": "adsorption energy", "adsorbate": "GaEt3", "adsorbate_name": "triethylgallium", "adsorbate_formula": "C6H15Ga", "surface": "Ru(0001), with a quarter layer of O in hcp hollows (2×2)", "series": ["Adsorption of compounds of Ga on Ru(0001), with a quarter layer of O in hcp hollows (2×2), changing the ligands", "Adsorption of GaEt3 on metals with adsorbed O, changing the metal, with its usual cover of O", "Adsorption of GaEt3 on the metals, nitrides and oxides that meet in selective deposition, changing the surface", "Adsorption of GaEt3 on Ru(0001), changing how the surface is ended"], "definition": "The energy of the slab with one adsorbate, less those of the relaxed clean slab and the free adsorbate, so that a negative one means binding. It has no zero-point, thermal or spin–orbit term.", "method": "Plane-wave PAW DFT, with a dipole correction and Gaussian smearing of 0.2 eV, extrapolated to none. r²SCAN+rVV10 relaxed the slabs at a cutoff of 570 eV with a shifted 2×2 mesh, and their energies are single points with a shifted 3×3 mesh. rev-vdW-DF2 and vdW-DF2 each relaxed the lowest structure and its references again, with no search of its own (so a looser form may be lower in it) and with the slab scaled to its own lattice, at 510 eV (570 for vdW-DF2). The free adsorbate is in a box, at Γ with 0.01 eV of smearing, relaxed from a conformer that the learned potential OrbMol chose. The DFT code's cutoffs are the middle of a smooth edge, and its single points have its search for lower electronic states. The slab's runs have no spin.", "slab": "The slab was cut from the bulk crystal, with 4 atomic layers. The lowest 2 are held at the bulk's places. Its cell has 64 Ru and 4 O, and one adsorbate on one side, which is 0.99 per nm².", "search": "The learned potential PET-MAD with D3 and another learned potential proposed poses from 240 starts and 48 further moves. DFT took a few steps in 13 trials, and went on to relax 5. The search was for the whole molecule, and didn't look for its reactions, whose products may lie much lower. Starts were put in contact, so a barrier may lie between the gas and a structure here.", "known_errors": "This sort of face wasn't checked against measurements. On others r²SCAN+rVV10 mostly bound small adsorbates too strongly, with mean errors of 23% for atoms, radicals and CO on bare metals, 31% for other molecules there and 41% on bare conducting compounds. Against the RPA on its own structures, on Cu, Ru, Mo and TiN, r²SCAN+rVV10 bound molecules more strongly by 0.42 eV on average (44%, in 38 cases), and atoms and radicals by 0.45 eV (12%, in 17). rev-vdW-DF2 did so by 21% and 13%. In 70 random cases, two searches that were at least as thorough as this one differed by over 0.05 eV in five (by up to 1.2 eV, or about 50%), and in a sixth only one of them found a minimum with the molecule whole. So a lower structure is missed in a few per cent or more. In 25 cases, 1.3 to 2 times the area moved the energy by 0.02 eV on average (1%), and 0.19 at most. On ten metallic faces two more held layers moved CO's and O's energies by 0.06 eV on average (2%), and by 0.13 at most.", "adsorption_energy_eV": {"r²SCAN+rVV10": -2.08, "rev-vdW-DF2": -1.64, "vdW-DF2": -1.26}, "agreement": "The 3 functionals agree on the sign. They span 0.82 eV, or 39% of r²SCAN+rVV10's value.", "lower_product_from_another_start": {"about": "So in r²SCAN+rVV10 the whole adsorbate is at best metastable. The barrier to this wasn't calculated and may be high, and other products may lie lower.", "binding": "It is split into C4H10Ga (bonded to the surface's Ru) and C2H5 (bonded to the surface's Ru). Within the adsorbate 1 Ga–C bond opened.", "energy_from_the_same_zero_eV": {"r²SCAN+rVV10": -2.53, "rev-vdW-DF2": -2.19, "vdW-DF2": -1.37}}, "log10_of_the_desorption_rate_per_s": {"about": "Only an estimate, which takes the binding energy for the barrier. Its prefactor of 1e16 per second is assumed, and could be off by two or three powers of ten. Each 0.1 eV of error in the energy is about another, and r²SCAN+rVV10 mostly binds too strongly, so the true rate is probably higher, and may lie outside the range. A reaction may come first.", "150 °C": {"r²SCAN+rVV10": -9, "range_over_the_functionals": [-9, 1]}, "300 °C": {"r²SCAN+rVV10": -2, "range_over_the_functionals": [-2, 5]}}, "in_r²SCAN+rVV10": {"geometry": {"about": "A bond here is a distance within 0.4 Å of the sum of two covalent radii, or 0.3 Å with H.", "binding": "Its Ga is bonded to 1 O of the surface; 3 of its H are each bonded to 1 Ru of the surface.", "bonds_to_the_surface": {"adsorbate Ga (which had bonds to 3 C) to surface O (which had bonds to 3 Ru)": {"ang": [2.06], "bond_index_ICOBI": [0.4]}, "adsorbate H (which had bonds to 1 C) to surface Ru": {"ang": [2.01, 2.01, 2.01], "bond_index_ICOBI": [0.07, 0.07, 0.07]}}, "height_of_its_lowest_C_over_the_outermost_O_ang": 1.75, "its_most_changed_bonds_free_and_adsorbed_ang": {"C–H": [[1.092, 1.132], [1.092, 1.132], [1.092, 1.132], [1.094, 1.092]], "Ga–C": [[1.971, 1.998], [1.971, 1.998], [1.971, 1.998]]}, "angles_free_and_adsorbed_deg": {"at its bonded Ga": [[119.9, 120.0, 120.0], [118.6, 118.7, 118.8]]}, "largest_move_in_the_slab_but_for_H_ang": {"O": 0.04}, "shortest_distance_to_its_periodic_images_ang": 3.99}, "parts_of_the_energy_eV": {"straining_the_slab": 0.07, "straining_the_adsorbate": 0.34, "between_its_periodic_images_without_the_slab": -0.02, "joining_the_two_in_those_shapes": -2.47}, "rVV10's_term_within_the_whole_eV": -0.89, "bader_charges_e": {"net_on_the_adsorbate's_atoms": 0.12, "at_its_closest_bonds_before_and_after": {"adsorbate Ga (which had bonds to 3 C)": [1.26, 1.36], "surface O (which had bonds to 3 Ru)": [-0.93, -1.06], "adsorbate H (which had bonds to 1 C)": [-0.03, -0.1], "surface Ru": [-0.01, 0.02]}}, "dipole_of_the_free_adsorbate_debye": 0.01, "work_function_clean_and_covered_eV": [5.29, 4.53], "d_band_centre_of_the_clean_site_from_the_fermi_level_eV": {"Ru": -1.64}, "other_relaxed_structures": [{"binding": "3 of its H are each bonded to 1 Ru of the surface; its Ga is bonded to 3 Ru of the surface.", "closest_bonds": ["adsorbate H (which had bonds to 1 C) to surface Ru, 1.95 Å", "adsorbate H (which had bonds to 1 C) to surface Ru, 1.95 Å"], "energy_from_the_same_zero_eV": -1.99}], "structure": {"about": "In Å, from the slab's nearest atom, with z along the outward normal.", "cell_ang": [[10.788, 0.0, 0.0], [-5.394, 9.343, 0.0], [0.0, 0.0, 28.0]], "adsorbate": ["Ga 2.69 -1.55 3.30", "C 0.19 0.04 2.97", "C 1.60 0.10 3.53", "H -0.31 1.01 2.87", "H 0.19 -0.46 1.95", "H -0.47 -0.64 3.53", "H 1.54 0.33 4.60", "H 2.14 0.93 3.07", "C 2.57 -4.52 2.97", "C 1.80 -3.33 3.54", "H 3.48 -4.75 3.53", "H 1.97 -5.43 2.88", "H 2.98 -4.27 1.95", "H 0.81 -3.27 3.08", "H 1.63 -3.49 4.61", "C 5.31 -0.18 2.97", "C 4.67 -1.43 3.54", "H 4.89 0.06 1.95", "H 5.06 0.73 3.53", "H 6.40 -0.23 2.88", "H 4.90 -1.49 4.61", "H 5.12 -2.32 3.08"], "nearest_atoms_of_the_slab": ["Ru 0.00 0.00 0.00", "Ru 5.38 0.00 0.00", "Ru 2.69 -4.66 0.00", "O 2.69 -1.56 1.24", "O 0.00 3.12 1.20", "O 0.00 -6.23 1.20", "O 8.09 -1.56 1.21", "Ru 2.69 0.10 0.05", "Ru 1.26 -2.38 0.05", "Ru 4.13 -2.38 0.05", "Ru -1.28 -2.39 0.07", "Ru 3.96 2.31 0.06", "Ru 5.40 -4.58 0.06", "Ru -1.43 2.30 0.07", "Ru 1.42 -7.05 0.07", "Ru 8.09 0.09 0.07", "Ru 1.43 2.30 0.07", "Ru -0.02 -4.58 0.07", "Ru 6.66 -2.38 0.07"]}}, "as_the_other_functionals_relaxed_it": {"rev-vdW-DF2": {"lattice_longer_by_percent": 0.5, "bond_from_its_Ga_to_O_ang": 2.11}, "vdW-DF2": {"lattice_longer_by_percent": 3.6, "binding": "Its Ga is bonded to 1 O of the surface.", "bond_from_its_Ga_to_O_ang": 2.24}}, "orbital_levels_from_the_vacuum_eV": {"about": "An empty level within 1.2 eV of the vacuum is left out.", "r²SCAN+rVV10": {"free_adsorbate": {"highest_filled": -5.84}}}, "runs_below": "They are those on the slab with its adsorbate, and any that ran out of memory. The references' had like inputs, and are left out with their warnings. The first steps were stopped after six on purpose, which the DFT code can call a failure.", "run_times": ["relaxations with a learned potential, and not DFT (90 atoms): 29 s on one shared H100.", "search for poses with the learned potential PET-MAD-S 1.6.0 and D3 (90 atoms): 1,115 s on 16 vCPUs (Intel Xeon).", "r²SCAN+rVV10 first steps from several poses in the DFT code, 4 runs (90 atoms): 682 to 1,489 s each on 8 vCPUs (AMD EPYC, Intel Xeon).", "r²SCAN+rVV10 relaxation, 3 runs (90 atoms): 130 to 412 s each on 8 vCPUs (AMD EPYC, Intel Xeon).", "r²SCAN+rVV10 single point, 3 runs (90 atoms): 634 to 2,222 s each on 8 vCPUs (Intel Xeon).", "rev-vdW-DF2 relaxation, 2 runs (90 atoms): 173 to 220 s each on 8 vCPUs (AMD EPYC, Intel Xeon).", "rev-vdW-DF2 single point, 2 runs (90 atoms): 134 to 372 s each on 8 vCPUs (AMD EPYC, Intel Xeon).", "vdW-DF2 relaxation, 2 runs (90 atoms): 342 to 383 s each on 8 vCPUs (AMD EPYC).", "vdW-DF2 single point, 2 runs (90 atoms): 113 to 491 s each on 8 vCPUs (AMD EPYC, Intel Xeon)."]}